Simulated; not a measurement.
{"film": "Ir", "face": "Ir(111)", "precursor": "IrCp(CO)2", "co_reactants": ["O2", "H2"], "abbreviations": {"CpH": "cyclopentadiene, C5H6", "Cp": "cyclopentadienyl, C5H5"}, "about": "A calculated cycle of thermal atomic layer deposition (ALD), in growth on one face of the film itself, so it says nothing of nucleation on another material. Its values are calculated, and use a measurement only where they say so. The precursor and the process may never have been tried, and volatility wasn't calculated. * marks an adsorbed species, (g) a gas and (s) a solid. Formulas show which atoms are joined, and no multiple bonds.", "caveat": "In rev-vdW-DF2's tests of this slab with Cl, CO and an adatom, a finer k-mesh than the energies' moved an energy of adsorption by up to 0.02 eV (1.0%), a wider cell (where the site was the same) by 0.05 eV (2.3%), and more held layers by 0.06 eV (2.9%), where the percentages are of those energies' mean size.", "series": ["Thermal ALD on Ir(111) with O2 and then H2, in which the metal's precursor changes", "Thermal ALD on Ir(111) from IrCp(CO)2, in which the co-reactant changes", "Thermal ALD from IrCp(CO)2 and O2 and then H2, in which the film or its face changes"], "conditions": "IrCp(CO)2 at 10 Pa for 2 s, then O2 at 100 Pa for 10 s, then H2 at 100 Pa for 10 s, each followed by 5 s in vacuum.", "method": {"slab": "The slab was cut from the crystal at rev-vdW-DF2's lattice (a = 3.859 Å), and is 11.1 Å thick, with its lowest 67% of atoms held.", "dft": "Plane-wave PAW DFT in our DFT code. Each adsorbed fragment and each step was calculated alone on a slab about 11 to 14 Å wide. Learned potentials proposed poses and paths, and rev-vdW-DF2 gave the structures and the adsorbates' harmonic vibrations. r²SCAN+rVV10, optB88-vdW and RPBE are single points on those. optB88-vdW is close kin to rev-vdW-DF2, so their agreement shows little. RPBE has no dispersion, and can leave a molecule unbound on those structures, which acts as a false barrier to its landing, so its kinetics means little for bulky precursors.", "network": "The steps were listed by rule: the loss of each ligand, the scissions of small fragments, chosen transfers of H and of ligands, and the ways to volatile products. A step outside that list may be faster. A metal complex or silane that any of our cycles doses is taken only in the pose in which it lands, even where a step makes it on the face. Some have a form that is lower by 0.2 to about 2 eV, so such a step can be far too slow. A larger ligand breaks down only by the one or two routes that a rough search with the learned potential PET-MAD found easiest, and takes H in one order. That choice matters: for one Ru precursor, adding other cycles' carbon fragments cut the growth 7 to 600 times, and the precursor's own deposition thousands of times.", "rates": "Harmonic transition-state theory, on the adsorbates' own modes less a saddle's lowest, with those under 50 cm⁻¹ raised to that, and ideal gases with their full entropy. There's no tunnelling, and equivalent paths count once. Diffusion and a molecule's landing in its adsorbed state are assumed to have no barrier. An atom joins or leaves a solid, with no barrier, as a bare adatom. On a flat face a lone one usually lies well above the solid, so the last ligand may leave more easily at a real step or island. A metal atom can also do so with one of the face's O, as at a kink, and in a further run with one halogen. Either can give etching, which may or may not be real. Where DFT's layers of a compound film's own elements, or of Al or Zn, gather into islands, atoms also pass straight between those and the solids, which can speed etching as well as growth, though a step's values are a lone adatom's. Other atoms first have to leave theirs.", "simulation": "Our own mean-field rate equations, with 15 sites a nm² and nothing fitted to measurements, ran from the clean face for up to 100 cycles. Residues can go on building up for thousands, so even a growth that isn't marked as still changing may later fall, or stop. By-products never return, one with a metal, Si or B but no C or H leaves no faster than its vapour pressure in that functional allows (where it isn't also a reactant, and the calculated solids and 100 Pa of O2 can make it up; RPBE's is often many powers of ten above the others', and can give false etching), and the face keeps its structure. In a cycle, residues stay on top and block the face, and a solid that their chemical potentials favour is only noted. The precursor was also run by itself, on the steps that all its cycles on this face share, and once more with its metal's carbides, nitrides, oxides and phosphides free to grow and one atomic layer of the film within reach. Any carbon of its own can also become graphite, with no barrier, in a third such run, and in no other. In those three its own O, and its N except on a nitride, are crowded as its other fragments are. No other solid has a surface of its own, so the model can miss the growth of an oxide that ends a real window. The cycles ended sooner only where they repeated exactly, or were very slow to integrate. Any others are marked as still changing if their deposit varied by over 5% plus 0.005 atoms a nm² in the last 30, unless they swing. A swing's mean can depend on the time steps. Bare foreign adatoms that are under 1e-20 a site name no solid, unless the face also holds islands of them, or bare carbon chains.", "crowding": "A fragment's binding weakens as in DFT's layers of it, or of one with the same two or more atoms other than H, and steeply beyond the densest, which a small cell can make too sharp for a large ligand. Any other, and NH3, is raised by the layer's spreading pressure times its van der Waals footprint, and if it's volatile by at most its binding. Any attraction in DFT's layers is left out, unless single atoms gather into islands. A gas with a calculated vapour pressure counts as volatile above 1e-4 Pa, a sharp switch that can itself start or stop the growth. Only this cycle's own layers lend their curves, so another cycle on this face may crowd the same fragment differently. A molecule that may lie on top of the layer takes almost no room, so one that evaporates slowly can pile up past a layer. A metal complex's saddle is raised as its reactants are, and any other by the mean of its two sides. There are no hydrogen bonds between unlike species, so NH3 and H2O are hindered too much. In 5678 of our rev-vdW-DF2 calculations of a fragment or a saddle in a layer of another, made after this rule was chosen, the mean rise was 0.52 eV, and 0.80 eV by this rule, whose mean error was 0.50 eV (77% of the rises' mean size). 40% of those layers were of O, CO, Cl or F, and 75% on pure metals. A full layer can jam, since a step's products need their whole size in it, which can give a false lack of growth. Growth can be very sensitive to those sizes: making one residue 7% smaller cut one cycle's a hundredfold, and giving fragments that differ only in H their own sizes, in place of one, moved some onsets by over 200 K, in several functionals alike. The model also assumes that H crowds only H, that bare metal atoms crowd only each other, that a co-reactant's own O, N, halogen, Si, B, Al or Zn species crowd only each other (but for O beside a halide or oxide precursor), and that all the rest crowd each other. In DFT's layers those groups do crowd each other. The assumption stands in for a real layer's defects and for reactions on top of it, so the groups' amounts can add up to more than a real face holds. One further run has a single group. Where a layer was calculated in two cells, and its lone fragment binds more strongly in the wider one than in the narrower, that gain is left out, as is any smaller repulsion."}, "checks_against_measurements": ["This model missed our pass mark against published processes (70% of each outcome right, and temperatures within 50 K, better than guessing their median and 75% in order). So did an earlier version, whose cases guided its changes. It ran at its own doses, on flat faces, and is fitted to no case, but wasn't built blind to any. Growth counted, self-limited or not, at any temperature that the paper tried, unless one foreign solid stayed favoured. The figures are rev-vdW-DF2's. Its new cases are too few for a pass. Of 6 processes that grew the metal, it grew it in 3, but all of those are just old cases with one more dose. In 6 that grew an oxide or a nitride, it grew no metal, but nothing else either. For 7 precursors, its temperatures of decomposition were a mean 219 K from the published ones (42% of the absolute temperature; +162 K with its sign), or 120 K (23%; +40 K) if their carbon can become graphite, against 85 K for guessing their median. Many of the published ones are only upper bounds, and one is disputed. On the old cases, which are no test of the changes, it grew the metal in 19 of the 24 that did (RPBE in 4, and rev-vdW-DF2 in 2 if every adsorbate crowds every other), and wrongly in 3 of the 11 that didn't. It was off by 78 K (16%; +58 K) in 18 lowest reported temperatures of growth, against 47 K for guessing, and by 267 K (50%; +255 K) in 8 of decomposition, or 126 K (24%; +37 K) with graphite, against 86 K. Temperatures outside 50 to 650 °C count as those ends, and without graphite 9 of the 15 precursors didn't decompose below 650 °C. Most of the processes that grew the metal burn the ligands of Ru, Rh or Ir, and none confirms the model's growth from a chloride, or of a silicide or an aluminide.", "Against the tabulated enthalpies of 26 whole reactions of 12 precursors (halides, carbonyls and RuO₄), for each molecule of precursor, the mean absolute error was 1.57 eV (47% of the mean size) in rev-vdW-DF2, 1.59 (47%) in r²SCAN+rVV10, 1.94 (57%) in optB88-vdW and 1.76 (52%) in RPBE. Every one was too far uphill in every method, so the methods' spread doesn't show this error. VASP repeated three of them in all but RPBE, and was a further 0.05 to 0.36 eV uphill (2% to 13% of the error). In rev-vdW-DF2, 93 differences between them of over 0.3 eV (5.1 on average) were 15% off, and 95% had the right sign. So rev-vdW-DF2 missed our pass mark (0.5 eV and 15%). For 3 that burn two precursors' ligands, the mean absolute error was 5.53 eV (8.9% of the mean size) in rev-vdW-DF2, 4.46 (7.1%) in r²SCAN+rVV10, 5.67 (9.1%) in optB88-vdW and 4.88 (7.8%) in RPBE. So rev-vdW-DF2 missed our pass mark (the same).", "Against 15 barriers of small molecules on Ru, Rh, Ir and NiAl, derived from measurements (three are those of functionals that match molecular beams, one of them RPBE), the mean absolute error was 0.41 eV (46% of the mean size) in rev-vdW-DF2, 0.50 (55%) in r²SCAN+rVV10, 0.35 (39%) in optB88-vdW and 0.16 (18%) in RPBE. On average rev-vdW-DF2 put the 7 from the gas 0.56 eV (77%) too low, the 5 splittings on the surface 0.29 eV (31%) too low and the 3 recombinations 0.28 eV (22%) too high. In rev-vdW-DF2, 29 differences between them of over 0.2 eV (0.87 on average) were 58% off, and 86% had the right sign. So rev-vdW-DF2 missed our pass mark (0.2 eV and 25%, with differences under 50% off and 85% right in sign). RPBE met it. Trends between faces are barely tested. No measured case had a halogen, a precursor or a large ligand, or was on Mo or a silicide.", "Against 9 binding energies of H, O and small molecules on Ru, Rh and Ir, derived from measurements, the mean absolute error was 0.33 eV (29% of the mean size) in rev-vdW-DF2, 0.49 (43%) in r²SCAN+rVV10, 0.33 (29%) in optB88-vdW and 0.29 (25%) in RPBE. In rev-vdW-DF2, all of them were too strong. RPBE's error is mostly that of NH₃ and two alkanes, which it binds too weakly or not at all. In rev-vdW-DF2, 7 differences between them of over 0.2 eV (0.61 on average) were 25% off, and 100% had the right sign. So rev-vdW-DF2 missed our pass mark (0.2 eV and 25%, with differences under 50% off and 85% right in sign). Trends between faces are barely tested. No measured case had a halogen, a precursor or a large ligand, or was on Mo or a compound."], "this_network": {"fragments": 83, "steps": {"with a saddle": 146, "with an estimated top": 2, "left out for want of a value": 1}, "layers": 12, "left_out": ["CH3CH* + O* → CH3C* + OH*"]}, "how_steps_are_given": "Each functional's list is the reaction energy and the barrier (electronic, in eV), and log10 of the rate constant per second at 200, 300 and 400 °C. All are for the bare face, and count from reactants that lie apart, so crowding changes them. A rate is the constant times each reactant's coverage, and a landing's is for one site at its dose's pressure. The bonds and the prefactor are rev-vdW-DF2's, and the prefactor goes with the electronic barrier at 300 °C. The lists of fastest steps rank only scissions, chosen transfers and desorption, and not additions or most other reverse steps, which may be faster.", "cycle": {"simulation": "rev-vdW-DF2's at 275 °C", "outcome": "self-limited growth", "its last cycle's balance for each Ir atom, to two figures, without traces but with side reactions, which an endless supply of gas can make huge": "IrCp(CO)2(g) + 1.3 H2(g) + 5 O2(g) → Ir(s) + 0.24 CpH(g) + 3.5 CO2(g) + 0.14 C2H2(g) + 2 CO(g) + 3 H2O(g)", "route": "One closed route along that cycle's net flows, for one unit of Ir. Others run beside it, so its net reaction needn't be the balance. On balance this route takes up no H2.", "net": {"reaction": "IrCp(CO)2(g) + 25/4 O2(g) → Ir(s) + 5 CO2(g) + 2 CO(g) + 5/2 H2O(g)", "electronic energy, and free energy at 200, 300 and 400 °C with each gas at 1 bar, in eV": {"rev-vdW-DF2": [-25.23, -26.49, -26.77, -27.06], "r²SCAN+rVV10": [-24.91, -26.17, -26.45, -26.73], "optB88-vdW": [-25.31, -26.57, -26.85, -27.14], "RPBE": [-24.68, -25.94, -26.22, -26.5]}, "agreement": "The functionals agree on the sign at 300 °C, where they differ by up to 0.63 eV, or 2% of its mean size.", "by_other_methods": {"about": "Enthalpy at 298 K, partly from measurement. The gases and the solid's free atoms are in each method, in Gaussians, with rev-vdW-DF2's vibrations. The atoms condense by their elements' measured enthalpies of sublimation (CRC Handbook, 2000), and a compound forms from its elements in rev-vdW-DF2. It has no spin–orbit coupling, whose lowering of a heavy atom would put deposition further downhill. No rate or simulation uses it. Against the tabulated enthalpies of 12 reductions of gaseous halides and oxides by H₂, the mean absolute error was 0.46 eV (20% of the mean size) in ωB97M-V, 0.55 (23%) in ωB97M(2) and 0.35 (15%) in CCSD(T). So ωB97M-V missed our pass mark (0.5 eV and 15%). On the 26 reactions by which the slabs' methods were checked, the mean absolute error was 0.72 eV (21% of the mean size) in ωB97M-V, 0.85 (25%) in ωB97M(2) and 0.32 (9.4%) in CCSD(T). On the 3 that burn ligands, the mean absolute error was 1.68 eV (2.7% of the mean size) in ωB97M-V, 1.68 (2.7%) in ωB97M(2) and 0.32 (2.1%) in CCSD(T) (on the 1 that gave a value). No scored case had Rh or Ir.", "enthalpy_at_25_°C_eV": {"CCSD(T)": -26.96, "ωB97M-V": -26.69, "ωB97M(2)": -26.03}}}, "doses": [{"dose": "IrCp(CO)2", "sum": "IrCp(CO)2(g) → Ir(s) + CCHCHCHC* + 2 CO(g) + H2(g)", "steps": [{"step": "IrCp(CO)2(g) → IrCp(CO)2*", "rev-vdW-DF2": [-3.55, 0.0, 3.7, 3.6, 3.6], "r²SCAN+rVV10": [-4.08, 0.0, 3.7, 3.6, 3.6], "optB88-vdW": [-3.45, 0.0, 3.7, 3.6, 3.6], "RPBE": [-1.36, 0.0, 3.7, 3.6, 3.6]}, {"step": "IrCp(CO)2* → IrCp(CO)* + CO*", "rev-vdW-DF2": [-0.35, 0.32, 9.5, 10.2, 10.7], "r²SCAN+rVV10": [-0.42, 0.3, 9.7, 10.4, 10.9], "optB88-vdW": [-0.41, 0.27, 10.1, 10.7, 11.1], "RPBE": [-0.88, 0.0, 13.0, 13.1, 13.1], "bonds_at_the_saddle": "Ir–C 2.41 Å", "log10_prefactor": 13.0}, {"step": "IrCp(CO)* → Ir(Cp)* + CO*", "rev-vdW-DF2": [-0.37, 0.06, 12.0, 12.1, 12.2], "r²SCAN+rVV10": [-0.42, 0.03, 12.3, 12.3, 12.4], "optB88-vdW": [-0.39, 0.05, 12.1, 12.2, 12.3], "RPBE": [-0.55, 0.04, 12.2, 12.3, 12.3], "bonds_at_the_saddle": "Ir–C 2.47 Å", "log10_prefactor": 12.6}, {"step": "Ir(Cp)* → Ir* + (Cp)*", "note": "Its top is the highest of several saddles.", "rev-vdW-DF2": [0.58, 1.16, -0.8, 1.2, 2.6], "r²SCAN+rVV10": [0.58, 1.19, -1.2, 0.9, 2.3], "optB88-vdW": [0.65, 1.24, -1.7, 0.4, 1.9], "RPBE": [1.27, 1.9, -8.7, -5.4, -3.0], "bonds_at_the_saddle": "Ir–C 2.44 Å", "log10_prefactor": 11.4}, {"step": "(Cp)* → cyclo[CCHCHCHCH]* + H*", "rev-vdW-DF2": [0.6, 1.15, 2.8, 4.7, 6.0], "r²SCAN+rVV10": [0.56, 1.15, 2.8, 4.7, 6.0], "optB88-vdW": [0.66, 1.21, 2.1, 4.1, 5.6], "RPBE": [0.68, 1.21, 2.2, 4.2, 5.6], "bonds_at_the_saddle": "C–H 1.57 Å", "log10_prefactor": 14.8}, {"step": "cyclo[CCHCHCHCH]* → CHCHCHCHC*", "rev-vdW-DF2": [-0.77, 0.88, 4.1, 5.6, 6.8], "r²SCAN+rVV10": [-0.87, 0.86, 4.3, 5.9, 7.0], "optB88-vdW": [-0.73, 0.92, 3.6, 5.3, 6.5], "RPBE": [-0.75, 0.9, 3.9, 5.5, 6.7], "bonds_at_the_saddle": "C–C 2.00 Å", "log10_prefactor": 13.4}, {"step": "CHCHCHCHC* → CCHCHCHC* + H*", "rev-vdW-DF2": [-0.17, 0.52, 9.1, 9.9, 10.5], "r²SCAN+rVV10": [-0.21, 0.49, 9.4, 10.2, 10.7], "optB88-vdW": [-0.2, 0.55, 8.8, 9.7, 10.3], "RPBE": [-0.25, 0.49, 9.4, 10.1, 10.7], "bonds_at_the_saddle": "C–H 1.32 Å", "log10_prefactor": 14.4}, {"step": "CO* → CO(g)", "times": "2", "rev-vdW-DF2": [2.18, 2.18, -6.5, -2.7, 0.0], "r²SCAN+rVV10": [2.43, 2.43, -9.2, -4.8, -1.8], "optB88-vdW": [2.13, 2.13, -6.0, -2.3, 0.4], "RPBE": [1.8, 1.8, -2.5, 0.7, 2.9], "log10_prefactor": 16.5}, {"step": "2 H* → H2*", "rev-vdW-DF2": [0.96, 1.01, 4.0, 6.0, 7.3], "r²SCAN+rVV10": [1.18, 1.19, 2.2, 4.4, 6.0], "optB88-vdW": [0.88, 0.95, 4.7, 6.5, 7.8], "RPBE": [0.77, 0.93, 4.9, 6.7, 7.9], "bonds_at_the_saddle": "H–H 0.76 Å", "log10_prefactor": 14.9}, {"step": "H2* → H2(g)", "rev-vdW-DF2": [0.05, 0.05, 11.1, 11.0, 11.0], "r²SCAN+rVV10": [0.06, 0.06, 11.0, 10.9, 10.9], "optB88-vdW": [0.06, 0.06, 11.0, 10.9, 10.9], "RPBE": [-0.02, 0.0, 11.8, 11.6, 11.5], "log10_prefactor": 11.4}, {"step": "Ir* → Ir(s)", "reaction_energy_eV": {"rev-vdW-DF2": -1.83, "r²SCAN+rVV10": -1.93, "optB88-vdW": -1.73, "RPBE": -1.72}}]}, {"dose": "O2", "sum": "CCHCHCHC* + 25/4 O2(g) → 5 CO2(g) + 3/2 H2O(g) + O*", "steps": [{"step": "O2(g) → O2*", "times": "25/4", "rev-vdW-DF2": [-1.59, 0.0, 5.2, 5.1, 5.1], "r²SCAN+rVV10": [-1.55, 0.0, 5.2, 5.1, 5.1], "optB88-vdW": [-1.61, 0.0, 5.2, 5.1, 5.1], "RPBE": [-0.87, 0.0, 5.2, 5.1, 5.1]}, {"step": "O2* → 2 O*", "times": "25/4", "rev-vdW-DF2": [-2.37, 0.13, 11.9, 12.1, 12.3], "r²SCAN+rVV10": [-2.57, 0.22, 10.9, 11.3, 11.6], "optB88-vdW": [-2.37, 0.1, 12.2, 12.4, 12.5], "RPBE": [-2.16, 0.13, 11.8, 12.1, 12.2], "bonds_at_the_saddle": "O–O 1.68 Å", "log10_prefactor": 13.2}, {"step": "CCHCHCHC* + O* → CCHCH(O)CHC*", "rev-vdW-DF2": [0.71, 1.25, -1.2, 1.1, 2.8], "r²SCAN+rVV10": [0.72, 1.4, -2.8, -0.2, 1.6], "optB88-vdW": [0.77, 1.26, -1.2, 1.1, 2.7], "RPBE": [0.76, 1.26, -1.3, 1.0, 2.7], "bonds_at_the_saddle": "C–O 2.01 Å", "log10_prefactor": 12.1}, {"step": "CCHCH(O)CHC* → CCHCHO* + CHC*", "rev-vdW-DF2": [0.11, 0.87, 5.2, 6.7, 7.8], "r²SCAN+rVV10": [0.01, 0.9, 4.9, 6.5, 7.6], "optB88-vdW": [0.09, 0.84, 5.5, 7.0, 8.0], "RPBE": [-0.01, 0.87, 5.2, 6.8, 7.9], "bonds_at_the_saddle": "C–C 2.26 Å", "log10_prefactor": 14.4}, {"step": "CCHCHO* → CCHCO* + H*", "rev-vdW-DF2": [-0.08, 0.65, 7.9, 8.9, 9.6], "r²SCAN+rVV10": [-0.07, 0.68, 7.5, 8.5, 9.3], "optB88-vdW": [-0.04, 0.71, 7.1, 8.3, 9.1], "RPBE": [-0.16, 0.56, 8.8, 9.6, 10.2], "bonds_at_the_saddle": "C–H 1.46 Å", "log10_prefactor": 14.5}, {"step": "CCHCO* → CHC* + CO*", "rev-vdW-DF2": [-0.43, 0.69, 6.9, 8.1, 8.9], "r²SCAN+rVV10": [-0.61, 0.68, 7.0, 8.2, 9.0], "optB88-vdW": [-0.43, 0.67, 7.1, 8.3, 9.1], "RPBE": [-0.52, 0.69, 6.9, 8.2, 9.0], "bonds_at_the_saddle": "C–C 2.06 Å", "log10_prefactor": 14.2}, {"step": "CHC* + O* → CHCO*", "times": "2", "rev-vdW-DF2": [-0.66, 1.32, -1.1, 1.3, 3.0], "r²SCAN+rVV10": [-0.48, 1.48, -2.9, -0.1, 1.8], "optB88-vdW": [-0.74, 1.29, -0.9, 1.5, 3.2], "RPBE": [-0.95, 1.3, -1.0, 1.5, 3.1], "bonds_at_the_saddle": "C–O 2.00 Å", "log10_prefactor": 12.9}, {"step": "CHCO* → CO* + CH*", "times": "2", "rev-vdW-DF2": [-1.31, 0.41, 9.4, 10.1, 10.6], "r²SCAN+rVV10": [-1.49, 0.37, 9.9, 10.5, 10.9], "optB88-vdW": [-1.3, 0.44, 9.2, 9.9, 10.4], "RPBE": [-1.37, 0.39, 9.6, 10.3, 10.8], "bonds_at_the_saddle": "C–C 1.66 Å", "log10_prefactor": 13.7}, {"step": "CH* + O* → HCO*", "times": "2", "rev-vdW-DF2": [0.29, 1.7, -4.9, -1.7, 0.5], "r²SCAN+rVV10": [0.35, 1.84, -6.3, -2.9, -0.5], "optB88-vdW": [0.21, 1.69, -4.7, -1.6, 0.6], "RPBE": [0.12, 1.67, -4.5, -1.4, 0.8], "bonds_at_the_saddle": "C–O 1.88 Å", "log10_prefactor": 13.2}, {"step": "HCO* → CO* + H*", "times": "2", "rev-vdW-DF2": [-1.07, 0.51, 8.8, 9.6, 10.2], "r²SCAN+rVV10": [-1.16, 0.61, 7.7, 8.8, 9.5], "optB88-vdW": [-1.07, 0.5, 8.9, 9.7, 10.3], "RPBE": [-1.24, 0.36, 10.4, 10.9, 11.3], "bonds_at_the_saddle": "C–H 1.18 Å", "log10_prefactor": 14.1}, {"step": "CO* + O* → CO2*", "times": "5", "rev-vdW-DF2": [0.8, 1.28, -0.9, 1.5, 3.2], "r²SCAN+rVV10": [0.99, 1.42, -2.3, 0.4, 2.2], "optB88-vdW": [0.75, 1.3, -1.0, 1.4, 3.0], "RPBE": [0.36, 1.35, -1.5, 1.0, 2.7], "bonds_at_the_saddle": "O–C 1.76 Å", "log10_prefactor": 12.8}, {"step": "CO2* → CO2(g)", "times": "5", "rev-vdW-DF2": [0.17, 0.17, 12.3, 12.5, 12.6], "r²SCAN+rVV10": [0.26, 0.26, 11.4, 11.7, 11.9], "optB88-vdW": [0.22, 0.22, 11.8, 12.0, 12.2], "RPBE": [-0.1, 0.0, 13.0, 13.1, 13.1], "log10_prefactor": 14.0}, {"step": "H* + O* → OH*", "times": "3", "rev-vdW-DF2": [0.26, 1.18, 1.0, 3.1, 4.6], "r²SCAN+rVV10": [0.29, 1.33, -0.6, 1.8, 3.5], "optB88-vdW": [0.25, 1.21, 0.7, 2.9, 4.4], "RPBE": [0.2, 1.17, 1.1, 3.2, 4.7], "bonds_at_the_saddle": "O–H 1.43 Å", "log10_prefactor": 13.5}, {"step": "2 OH* → H2O* + O*", "times": "3/2", "rev-vdW-DF2": [-0.49, 0.0, 13.0, 13.1, 13.1], "r²SCAN+rVV10": [-0.47, 0.0, 13.0, 13.1, 13.1], "optB88-vdW": [-0.48, 0.0, 13.0, 13.1, 13.1], "RPBE": [-0.58, 0.0, 13.0, 13.1, 13.1], "bonds_at_the_saddle": "O–H 1.23 Å, H–O 1.20 Å", "log10_prefactor": 13.1}, {"step": "H2O* → H2O(g)", "times": "3/2", "rev-vdW-DF2": [0.53, 0.53, 10.0, 10.8, 11.3], "r²SCAN+rVV10": [0.7, 0.7, 8.2, 9.3, 10.1], "optB88-vdW": [0.52, 0.52, 10.1, 10.9, 11.4], "RPBE": [0.08, 0.08, 13.0, 13.1, 13.1], "log10_prefactor": 15.5}]}, {"dose": "H2", "sum": "H2(g) + O* → H2O(g)", "steps": [{"step": "H2(g) → H2*", "rev-vdW-DF2": [-0.05, 0.0, 5.8, 5.7, 5.7], "r²SCAN+rVV10": [-0.06, 0.0, 5.8, 5.7, 5.7], "optB88-vdW": [-0.06, 0.0, 5.8, 5.7, 5.7], "RPBE": [0.02, 0.02, 5.8, 5.7, 5.7]}, {"step": "H2* → 2 H*", "rev-vdW-DF2": [-0.96, 0.06, 10.7, 10.8, 10.9], "r²SCAN+rVV10": [-1.18, 0.0, 11.3, 11.3, 11.3], "optB88-vdW": [-0.88, 0.07, 10.6, 10.7, 10.8], "RPBE": [-0.77, 0.16, 9.6, 9.9, 10.1], "bonds_at_the_saddle": "H–H 0.76 Å", "log10_prefactor": 11.3}, {"step": "H* + O* → OH*", "values": "as above"}, {"step": "OH* + H* → H2O*", "rev-vdW-DF2": [-0.23, 0.56, 7.7, 8.6, 9.3], "r²SCAN+rVV10": [-0.18, 0.68, 6.4, 7.5, 8.4], "optB88-vdW": [-0.23, 0.57, 7.5, 8.5, 9.2], "RPBE": [-0.38, 0.49, 8.4, 9.3, 9.8], "bonds_at_the_saddle": "O–H 1.48 Å", "log10_prefactor": 13.6}, {"step": "H2O* → H2O(g)", "values": "as above"}]}]}, "competing_reactions": {"fastest_steps_of_each_reactant_and_ligand": {"IrCp(CO)2*": [{"step": "IrCp(CO)2* → IrCp(CO)* + CO*", "values": "as above"}, {"step": "IrCp(CO)2* → Ir(CO)2* + (Cp)*", "rev-vdW-DF2": [-0.21, 0.41, 9.0, 9.7, 10.2], "r²SCAN+rVV10": [-0.23, 0.41, 9.0, 9.7, 10.2], "optB88-vdW": [-0.23, 0.43, 8.7, 9.5, 10.0], "RPBE": [-0.46, 0.43, 8.7, 9.5, 10.0], "bonds_at_the_saddle": "Ir–C 2.40 Å", "log10_prefactor": 13.3}, {"step": "IrCp(CO)2* → Ir(cyclo[CCHCHCHCH])(CO)2* + H*", "rev-vdW-DF2": [-0.34, 0.69, 7.1, 8.2, 9.0], "r²SCAN+rVV10": [-0.44, 0.62, 7.9, 8.9, 9.5], "optB88-vdW": [-0.29, 0.8, 5.9, 7.3, 8.2], "RPBE": [-0.31, 0.69, 7.2, 8.3, 9.0], "bonds_at_the_saddle": "C–H 1.44 Å", "log10_prefactor": 14.3}, {"step": "IrCp(CO)2* → IrCp(CO)2(g)", "rev-vdW-DF2": [3.55, 3.55, -18.5, -11.9, -7.3], "r²SCAN+rVV10": [4.08, 4.08, -24.1, -16.6, -11.3], "optB88-vdW": [3.45, 3.45, -17.4, -11.0, -6.6], "RPBE": [1.36, 1.36, 4.8, 7.3, 9.1], "log10_prefactor": 19.3}], "O2*": [{"step": "O2* → 2 O*", "values": "as above"}, {"step": "O2* → O2(g)", "rev-vdW-DF2": [1.59, 1.59, 0.3, 3.2, 5.1], "r²SCAN+rVV10": [1.55, 1.55, 0.8, 3.6, 5.5], "optB88-vdW": [1.61, 1.61, 0.2, 3.0, 5.0], "RPBE": [0.87, 0.87, 8.0, 9.5, 10.5], "log10_prefactor": 17.2}], "H2*": [{"step": "H2* → H2(g)", "values": "as above"}, {"step": "H2* → 2 H*", "values": "as above"}], "(Cp)*": [{"step": "(Cp)* → cyclo[CCHCHCHCH]* + H*", "values": "as above"}, {"step": "(Cp)* → CHCHCHCHCH*", "rev-vdW-DF2": [0.11, 1.13, 1.6, 3.7, 5.1], "r²SCAN+rVV10": [0.09, 1.17, 1.3, 3.4, 4.8], "optB88-vdW": [0.15, 1.19, 1.0, 3.2, 4.7], "RPBE": [0.19, 1.21, 0.9, 3.0, 4.5], "bonds_at_the_saddle": "C–C 2.02 Å", "log10_prefactor": 13.6}, {"step": "(Cp)* + O* → cyclo[CCHCHCHCH]* + OH*", "rev-vdW-DF2": [0.86, 1.69, -3.2, -0.3, 1.7], "r²SCAN+rVV10": [0.85, 1.81, -4.5, -1.3, 0.9], "optB88-vdW": [0.92, 1.71, -3.4, -0.5, 1.6], "RPBE": [0.88, 1.71, -3.5, -0.5, 1.5], "bonds_at_the_saddle": "C–H 1.52 Å, H–O 1.18 Å", "log10_prefactor": 14.5}], "CO*": [{"step": "CO* → CO(g)", "values": "as above"}, {"step": "CO* → C* + O*", "rev-vdW-DF2": [1.25, 3.12, -20.5, -14.8, -10.8], "r²SCAN+rVV10": [1.18, 3.24, -21.8, -15.9, -11.8], "optB88-vdW": [1.36, 3.23, -21.7, -15.8, -11.7], "RPBE": [1.66, 3.49, -24.5, -18.1, -13.6], "bonds_at_the_saddle": "C–O 1.82 Å", "log10_prefactor": 12.6}]}, "the_precursor_alone": {"about": "One dose and purge of the precursor on the clean face at 400 °C, in rev-vdW-DF2's simulation.", "gases_given_off_less_taken_up_per_nm2": {"CO(g)": 8.4, "IrCp(CO)2(g)": -4.2, "H2(g)": 3.7, "CpH(g)": 0.31}, "left_on_each_nm2": {"CCHCHCHC*": 3.9}, "one_of_its_routes": "IrCp(CO)2(g) → Ir(s) + CCHCHCHC* + 2 CO(g) + H2(g)", "steps": [{"step": "IrCp(CO)2(g) → IrCp(CO)2*", "values": "as above"}, {"step": "IrCp(CO)2* → IrCp(CO)* + CO*", "values": "as above"}, {"step": "IrCp(CO)* → Ir(Cp)* + CO*", "values": "as above"}, {"step": "Ir(Cp)* → Ir* + (Cp)*", "values": "as above"}, {"step": "(Cp)* → cyclo[CCHCHCHCH]* + H*", "values": "as above"}, {"step": "cyclo[CCHCHCHCH]* → CHCHCHCHC*", "values": "as above"}, {"step": "CHCHCHCHC* → CCHCHCHC* + H*", "values": "as above"}, {"step": "CO* → CO(g)", "times": "2", "values": "as above"}, {"step": "2 H* → H2*", "values": "as above"}, {"step": "H2* → H2(g)", "values": "as above"}, {"step": "Ir* → Ir(s)", "values": "as above"}]}, "by_thermodynamics": {"about": "Each reactant's most favourable overall reaction by itself or with the film, whatever its rate, among the calculated solids and this network's gases, by rev-vdW-DF2's free energy at 300 °C.", "IrCp(CO)2": {"reaction": "IrCp(CO)2(g) → Ir(s) + 19/4 C(s) + CO2(g) + 5/4 CH4(g)", "electronic energy, and free energy at 200, 300 and 400 °C with each gas at 1 bar, in eV": {"rev-vdW-DF2": [-3.67, -4.13, -4.22, -4.3], "r²SCAN+rVV10": [-3.79, -4.25, -4.34, -4.42], "optB88-vdW": [-3.68, -4.13, -4.22, -4.31], "RPBE": [-2.6, -3.05, -3.14, -3.23]}, "agreement": "The functionals agree on the sign at 300 °C, where they differ by up to 1.20 eV, or 30% of its mean size."}, "O2": {"reaction": "Ir(s) + O2(g) → IrO2(s)", "electronic energy, and free energy at 200, 300 and 400 °C with each gas at 1 bar, in eV": {"rev-vdW-DF2": [-2.81, -1.81, -1.61, -1.41], "r²SCAN+rVV10": [-2.98, -1.98, -1.78, -1.58], "optB88-vdW": [-3.06, -2.06, -1.87, -1.67], "RPBE": [-1.8, -0.8, -0.61, -0.41]}, "agreement": "The functionals agree on the sign at 300 °C, where they differ by up to 1.26 eV, or 86% of its mean size."}, "H2": "none"}, "decomposition_in_the_gas": {"method": "Single points in Gaussian bases in our DFT code, on PBE0-D3(BJ) structures, for the single steps that a search with the learned potential OrbMol-v2 found likeliest. Saddles have transition-state theory's rates, and bonds that break without one a ceiling, from rejoining at every collision. The rates are for 10 Pa of the vapour in 100 Pa of N2, and are forward ones alone, so less is lost where the products rejoin. Surfaces, chains and routes of several steps aren't counted, and can be far faster. Against 5 measured rates of silanes' and aluminium alkyls' eliminations at high pressure, the rates were off by a mean factor of 18.1 in ωB97M-V, 19.8 in PBE0-D3(BJ) and 86.0 in r²SCAN-D4. As free-energy barriers, in ωB97M-V, 8 differences between them of over 0.2 eV (0.68 on average) were 29% off, and 100% had the right sign. So ωB97M-V missed our pass mark (tenfold, with differences under 50% off and 85% right in sign). No transition metal's rate was checked, nor the slowing at low pressure. These rates aren't in the simulation.", "IrCp(CO)2": {"fastest_at_400_°C": "IrCp(CO)2 → IrCp(CO) + CO", "doubts": ["Some of these results are doubtful; see the notes after them."], "log10 of a ceiling on the calculated channels' forward rate per second at 200, 300 and 400 °C": {"ωB97M-V": [-11.3, -6.1, -2.4], "PBE0-D3(BJ)": [-14.3, -8.5, -4.5], "r²SCAN-D4": [-14.4, -8.6, -4.6], "ωB97M(2)": [-14.0, -8.3, -4.4], "CCSD(T)": [-12.7, -7.2, -3.4]}, "notes_on_the_results": {"doubts": ["The fastest channel, IrCp(CO)2 → IrCp(CO) + CO, needs a change of spin, so its real rate may be lower by many powers of ten."]}}, "O2": {"fastest_at_400_°C": "O2 → 2 O", "log10 of a ceiling on the calculated channels' forward rate per second at 200, 300 and 400 °C": {"ωB97M-V": [-48.3, -38.7, -32.0], "PBE0-D3(BJ)": [-49.1, -39.4, -32.5], "r²SCAN-D4": [-51.4, -41.2, -34.1], "ωB97M(2)": [-47.9, -38.4, -31.7], "CCSD(T)": [-45.8, -36.6, -30.2]}}, "H2": {"fastest_at_400_°C": "H2 → 2 H", "log10 of a ceiling on the calculated channels' forward rate per second at 200, 300 and 400 °C": {"ωB97M-V": [-39.8, -31.6, -25.8], "PBE0-D3(BJ)": [-38.0, -30.1, -24.5], "r²SCAN-D4": [-39.4, -31.3, -25.6], "ωB97M(2)": [-39.8, -31.6, -25.8], "CCSD(T)": [-40.2, -31.9, -26.1]}}}}, "simulated_growth": {"about": "Simulated every 25 °C. Growth is the metal's atoms a nm² in the last cycle, and counts from 0.15. It's unlimited, as in chemical vapour deposition, if it's over 30 or if a dose of the precursor by itself still deposits over a quarter as much after 200 to 1,900 s of it, on the shared steps, which lack any traps or routes that this cycle's add. That deposit may then still be changing, by tenfold or more. What one reactant deposits otherwise is named at about that share, and etching is a net loss of the metal. Such rates assume an endless supply of gas. Self-limited growth needn't be saturated, since the cycle may clear the residues that stop a reactant by itself. A window is where growth is self-limited, the metal's share of the deposit is within 9 at.% of the film's, the precursor doesn't go on depositing with its residues, and no foreign solid is named. One is named only if it's favoured at the end of every dose (in unlimited growth, of the precursor's), among the elements and the incomplete set of compounds, nearly all binary, that were calculated. The face also has to hold over one atom a nm² of each of its foreign elements, even if only in whole ligands, so a solid may be favoured within a window too. Of several, the one that gains most for each of its atoms is named, though another may be more stable. All four functionals put every checked deposition from a halide, a carbonyl or RuO4 too far uphill, by about half of its enthalpy's mean size, so a lack of growth, or etching, may be false even where they agree.", "doubt": "As the precursor lands, a ligand already lets go of much of its hold on the metal, so its binding includes that, and its first barriers aren't those of the whole molecule. Whether a search finds such a form is partly chance, and can make similar precursors' binding differ by over 2 eV. The precursor's carbon has no sink in the model's main runs, so any that stays shuts the face, and limits the growth by assumption. A lack of deposition by the precursor alone, or a window's upper end, is therefore no sign that it's stable. In the other limit, if its carbon can also become graphite with no barrier, which may be too easy, the precursor alone first goes on depositing at 450 °C in rev-vdW-DF2. Only bare C atoms and chains become graphite, so any other fragments can jam the face, and delay that by over 100 K. IrO2 or IrO3 leaves as fast as its vapour pressure in the model allows at 325 to 650 °C in rev-vdW-DF2; 500 to 650 °C in r²SCAN+rVV10; 325 to 650 °C in optB88-vdW. That rate is an upper bound, and the pressure can be several powers of ten off, so any etching, onset or end of growth there is unsure. Up to 400 °C the film is etched as IrO3 in only some functionals (400 °C in rev-vdW-DF2; 50 to 400 °C in RPBE), so that may be their error. At 50 °C that gas's vapour pressure is about 1e-21 Pa in rev-vdW-DF2, 1e-30 Pa in r²SCAN+rVV10, 1e-22 Pa in optB88-vdW and 1e2 Pa in RPBE. Whether rev-vdW-DF2 has a window rests on which adsorbates are assumed to crowd each other.", "rev-vdW-DF2": {"outcomes": {"50 to 125 °C": "no growth of Ir", "150 °C": "self-limited growth, with solid C favoured", "175 to 375 °C": "self-limited growth", "400 to 650 °C": "etching"}, "°C": [100, 150, 200, 250, 300, 350, 400], "Ir in a cycle": [0, 0.15, 0.53, 5.8, 4.7, 3.8, -2.7], "Ir from the precursor alone, with no sink for its carbon": [0, 0.024, 0, 0, 0, 0, 0], "Ir from the precursor alone, if its residues can form solids, and its carbon graphite, with no barrier": [0, 0.024, 0, 0, 0, 0, 0], "earlier_cycles_that_did_grow_where_the_last_doesn't,_if_ten_or_more": {"50 °C": 35}, "C left in broken ligands by its first dose": [8.5, 6.3, 13, 19, 19, 19, 19], "at_125_°C_where_the_cycles_give_no_growth": {"left_on_each_nm2": {"CCHCHC*": 4.4, "O*": 0.074}, "most_limiting_step": "None was found within a few cycles, but making CHCHCHC* → CHCHC* + CH* ten times faster both ways helps later. Over the last 20 of 200 more cycles the mean growth is 2.6e-05 with that haste, and 2.8e-06 without. No other step was followed so long."}}, "r²SCAN+rVV10": {"outcomes": {"50 to 125 °C": "no growth of Ir", "150 to 575 °C": "self-limited growth", "600 to 650 °C": "etching"}, "°C": [100, 150, 200, 250, 300, 350, 400], "Ir in a cycle": [0.027, 0.35, 1.7, 6.2, 6.2, 5.0, 4.4], "Ir from the precursor alone, with no sink for its carbon": [0, 0.024, 0, 0, 0, 0, 0], "Ir from the precursor alone, if its residues can form solids, and its carbon graphite, with no barrier": [0, 0.024, 0, 0, 0, 0, 0], "earlier_cycles_that_did_grow_where_the_last_doesn't,_if_ten_or_more": {"50 °C": 16}, "C left in broken ligands by its first dose": [5.2, 5.3, 6.8, 19, 19, 19, 19], "at_125_°C_where_the_cycles_give_no_growth": {"left_on_each_nm2": {"CCHCHC*": 4.2, "H*": 1.7, "O*": 1.5, "CHCHC*": 0.11}, "most_limiting_step": "CHCHCHC* → CHCHC* + CH*, in the dose and purge of H2. Its barrier on the bare face is 0.92 eV. Made ten times faster both ways, it raises the growth a few cycles later from 0.06 to 0.38, the most of 32 tried that pile up no residue. Over the last 20 of 200 more cycles the mean growth is 0.38 with that haste, and 0.06 without."}}, "optB88-vdW": {"outcomes": {"50 to 150 °C": "no growth of Ir", "175 to 400 °C": "self-limited growth", "425 to 650 °C": "etching"}, "°C": [100, 150, 200, 250, 300, 350, 400], "Ir in a cycle": [0, 0, 0.35, 4.3, 4.7, 4.2, 2.2], "Ir from the precursor alone, with no sink for its carbon": [0, 0.019, 0, 0, 0, 0, 0], "Ir from the precursor alone, if its residues can form solids, and its carbon graphite, with no barrier": [0, 0.019, 0, 0, 0, 0, 0], "C left in broken ligands by its first dose": [2.9, 2.2, 2.5, 17, 19, 19, 19], "at_150_°C_where_the_cycles_give_no_growth": {"left_on_each_nm2": {"CCHCHC*": 4.4}, "most_limiting_step": "None was found within a few cycles, but making CHCHCHC* → CHCHC* + CH* ten times faster both ways helps later. Over the last 20 of 200 more cycles the mean growth is 0.00016 with that haste, and 1.4e-05 without. No other step was followed so long."}}, "RPBE": {"outcomes": {"50 to 75 °C": "etching", "100 to 300 °C": "etching, with solid C favoured", "325 to 650 °C": "etching"}, "°C": [100, 150, 200, 250, 300, 350, 400], "Ir in a cycle": [-40, -280, -1300, -4600, -12000, -26000, -49000], "Ir from the precursor alone, with no sink for its carbon": [0, 0, 0, 0, 0.0099, 0.014, 0], "Ir from the precursor alone, if its residues can form solids, and its carbon graphite, with no barrier": [0, 0, 0, 0, 0.01, 0.017, 2.1], "C left in broken ligands by its first dose": [0, 0, 0, 0.023, 0.49, 5.5, 13]}, "rev-vdW-DF2, if every adsorbate crowds every other": {"50 to 125 °C": "no growth of Ir, with solid IrO2 favoured", "150 °C": "no growth of Ir, with solid C favoured", "175 to 375 °C": "self-limited growth, with solid C favoured", "400 to 500 °C": "etching, with solid C favoured", "525 to 650 °C": "etching"}}, "one_simulated_cycle": {"about": "Cycle 4 of rev-vdW-DF2's simulation at 275 °C, on each nm². Only the largest amounts are given.", "doses": [{"dose": "IrCp(CO)2", "gases_given_off_less_taken_up": {"CO(g)": 10, "IrCp(CO)2(g)": -5.1, "H2(g)": 3.3, "CpH(g)": 1.2, "C2H2(g)": 0.008}, "left_after_its_purge": {"CCHCHCHC*": 3.9}}, {"dose": "O2", "gases_given_off_less_taken_up": {"O2(g)": -25, "CO2(g)": 18, "H2O(g)": 4.9, "C2H2(g)": 0.72, "CO(g)": 0.27, "H2(g)": 0.15}, "left_after_its_purge": {"O*": 10}}, {"dose": "H2", "gases_given_off_less_taken_up": {"H2O(g)": 10, "H2(g)": -10}, "left_after_its_purge": {}}]}, "simulated_window_up_to_400_°C": {"rev-vdW-DF2": "175 to 375 °C", "r²SCAN+rVV10": "150 to 400 °C", "optB88-vdW": "175 to 400 °C", "RPBE": "none", "agreement": "The functionals disagree on whether there is one.", "rev-vdW-DF2, if every adsorbate crowds every other": "none", "rev-vdW-DF2, if the steps whose tops weren't found have no barrier": "175 to 375 °C", "what the precursor's own deposition leaves of each window if its carbon can also become graphite with no barrier": {"rev-vdW-DF2": "175 to 375 °C", "r²SCAN+rVV10": "150 to 400 °C", "optB88-vdW": "175 to 400 °C"}, "caveat": "Within rev-vdW-DF2's window, a long dose of the precursor by itself favours solid C. It might go on decomposing on that solid, which the model can't show, so a real window may end far lower.", "solids_within_a_cycle": "At 275 °C rev-vdW-DF2 favours solid C after IrCp(CO)2, by 1.21 eV an atom; and IrO2 after O2, by 0.44 eV an atom. The model keeps such atoms on top, for another dose to remove, so a real film may be less pure, or that solid.", "self-limited growth, without the window's other conditions": {"rev-vdW-DF2": "150 to 375 °C", "r²SCAN+rVV10": "150 to 400 °C", "optB88-vdW": "175 to 400 °C", "RPBE": "none"}}}